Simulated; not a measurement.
{"formula": "SiO2", "space_group": "P3_221", "property": "point defect", "of": {"defect": "interstitial Si"}, "method": {"name": "r²SCAN supercell at one k-point, searched from several starting structures in PBEsol, corrected for its size, and set against HSE06's band edges", "program": "VASP 6.6.1, with our DFT code for the band edges and the permittivity, and pydefect 0.10.1 for the correction", "known_error": "This sort of defect wasn't checked systematically, but donors' levels deeper than 0.1 eV were 0.4 eV from measured ones on average, and anion vacancies' 0.6 eV; formation energies were 0.5 eV off for Schottky and Frenkel pairs, nearly all in halides, and a like calculation of neutral oxygen vacancies was 0.8 eV off."}, "notes": ["Charges from +4 to −4 were calculated, in a supercell of 72 atoms whose images lie 9.8 Å apart. There, at one mean-value k-point, away from Γ, VASP relaxed 42 defect structures with PBEsol, and then, with r²SCAN, the best at each charge that the defect held. A relaxation stops, often at its first step in the second functional, once it is predicted to gain under 4 meV more in the first or 8 meV in the second, and that gain is counted. One that runs out of steps may have up to 50 meV left. The size correction (after Kumagai and Oba) uses a static permittivity of 4.4 to 4.6 by axis.", "Each charge's spin was chosen in PBEsol, at a k-point that splits degenerate levels, so a higher one may be the true one. Only the nearest neighbours are listed, so longer bonds may be left out.", "The remaining notes are on the crystal's structure and ground state.", "The gap in r²SCAN is typically 20 to 30% too narrow, by our tests."], "caution": "Some of these results are doubtful; see the notes after them.", "values": {"stable_charges": null, "transition_levels": null, "formation_energy_with_fermi_level_at_valence_band_top_eV": null, "formation_energy_with_fermi_level_in_mid_gap_eV": null}, "structure": {"cell": {"a": 4.923, "c": 5.418}, "sites": [["Si", "3a", 0.4693, 0, "2/3"], ["O", "6c", 0.1448, 0.7315, 0.5483]], "relaxed_in": "r²SCAN", "starting_structure": "a measured one from the Crystallography Open Database"}, "ground_state": {"method": "r²SCAN", "program": "our DFT code", "energy_above_hull_meV_per_atom": 0, "magnetic_order": "none"}, "notes_on_the_results": {"notes": ["The band edges are HSE06's, by our DFT code, 7.8 eV apart. Aligned by the mean electrostatic potential, HSE06's valence-band top lies 0.88 eV below r²SCAN's, and its conduction-band bottom 0.30 eV above r²SCAN's, whose gap is 6.60 eV with the supercell's settings. Unless it is said below, a deep level stays put while those edges move, so its depth changes by that edge's shift.", "The defect's levels aren't settled, since at a charge of 0 and −4 the whole cell rearranged. Started from the same rearrangement, the perfect supercell gains nothing that matters in PBEsol, so the rearrangement is the defect's own, and reaches too far for this cell.", "The study goes on without counting those runs of the defect, so none of the numbers below is settled. As the Fermi level rises through the gap, the defect's charge goes from +4 to +2, then +1, then 0, then −1, then −2. (+4/+2) lies 1.36 eV above the valence-band top and 6.42 eV below the conduction-band bottom. It takes more than one electron at once (negative U), and there the charge +3 lies 0.16 eV higher. (+2/+1) lies 4.00 eV above the valence-band top and 3.78 eV below the conduction-band bottom. (+1/0) lies 4.32 eV above the valence-band top and 3.46 eV below the conduction-band bottom. (0/−1) lies 5.44 eV above the valence-band top and 2.34 eV below the conduction-band bottom. (−1/−2) lies 6.43 eV above the valence-band top and 1.35 eV below the conduction-band bottom.", "At a charge of +2, it has 3 O at 1.85 to 2.16 Å. At a charge of +1, with one unpaired electron and 47% of the atoms' spin on one Si, it has 1 O at 1.60 Å, and 2 O atoms have moved 0.8 Å off their sites. At a charge of +4, it has 4 O at 1.67 Å. At a charge of 0, it has 1 O at 1.68 Å, and 2 O atoms have moved 0.7 to 0.9 Å away from it. At a charge of −1, with one unpaired electron and 69% of the atoms' spin on one Si, it has 1 O at 1.65 Å, and one O atom has moved 2.3 Å off its site.", "Formation energy, not settled: 5.34 eV with the Fermi level in mid-gap (−5.15 eV at the valence-band top and 2.20 eV at the conduction-band bottom), under the conditions of growth that favour the defect most, with a chemical potential, counted from the element at 0 K, of 0.00 eV for Si, in equilibrium with elemental Si. Under the conditions that favour it least, it costs 6.86 eV more. Where the energy is below zero, the defect would form until it had moved the Fermi level.", "At a charge of +1 the defect can capture a hole from the valence-band top, which frees 4.00 eV. Its luminescence isn't settled, since its levels aren't, so these numbers are only for information. The atoms then rearrange, by 30.5 amu^½ Å in mass-weighted distance, and give 2.63 eV to phonons, so the emission peaks at 1.37 eV. Of that relaxation, 0.44 eV is the correction for the cell's size, mostly for the ions' polarisation beyond it. The motion and its forces are only those within the cell. An atom moves by 1.5 Å or more, so that distance is too long if a like site lies nearer. By the forces that set off that motion, the phonons' mean energy is 52 meV, and so the Huang–Rhys factor is 51. That makes the band 0.87 eV wide at half its height in the cold, and 1.00 eV at 300 K. The two states' parabolas cross 0.18 eV up, which is the classical barrier to capture without light. Any error in HSE06's gap passes into these energies.", "At a charge of +3, +2, 0, −2 and −4 at least one starting structure didn't settle, or rearranged the whole cell, and is left out.", "These further numbers aren't settled. States at a charge of 0 and −4 aren't counted, since the whole cell rearranged. If they are counted, then by r²SCAN's own states, at +4, +3, +2, +1, 0, −1, −2, −3 and −4, (+2/0) lies 3.85 eV below the conduction-band bottom, (0/−1) lies 1.87 eV below the conduction-band bottom and the uncounted state at a charge of −4 misses being stable by 1.56 eV."]}, "run_times": {"this_property": ["Our DFT code, r²SCAN single point (9 atoms, 5×5×5 k-mesh): 3 s on 4 vCPUs (AMD EPYC).", "Our DFT code, HSE06 single point with band energies (9 atoms, 4×4×4 k-mesh, bands at 3 k-points): 11 s on 16 vCPUs (AMD EPYC).", "Our DFT code, r²SCAN single point with band energies (9 atoms, 180 k-points, bands at 4 k-points): 4 s on 4 vCPUs (AMD EPYC).", "Our DFT code, r²SCAN DFPT Γ-point phonons, permittivity and Born charges with their ground state (9 atoms, 5×5×5 k-mesh, 5×5×5 k-mesh for the density and further k-points of its own for the field's response): 11 s on 16 vCPUs (AMD EPYC).", "pydefect, finite-size charge corrections, 47 runs: 2 to 3 s each on 4 vCPUs, summing to 1.9 min.", "Its runs, timed or not, include those on the perfect crystal, and any on an element, but not those behind its hull of competing phases."]}}